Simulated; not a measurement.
{"material": "A free film of polar orthorhombic (Pca2₁) ZrO2 with (111) faces, 2 layers of cations thick, in a 1×2 cell, at its crystal's own lattice, with 1 × (O²⁻ added on the polarisation's positive face and O²⁻ taken off on its negative one) in the cell", "series": ["A free film of polar orthorhombic (Pca2₁) ZrO2 with (111) faces, in a 1×2 cell, at its crystal's own lattice, with 1 × (O²⁻ added on the polarisation's positive face and O²⁻ taken off on its negative one) in the cell. What changes is the thickness.", "A free film of a compound in the phase polar orthorhombic (Pca2₁) with (111) faces, 2 layers of cations thick, in a 1×2 cell, at its crystal's own lattice, with 1 × (O²⁻ added on the polarisation's positive face and O²⁻ taken off on its negative one) in the cell. What changes is the compound."], "method": "Plane-wave PAW DFT in VASP 6.6.1, with static nuclei and a 600 eV cutoff, on a neutral periodic film of Zr16O32 with 14 Å of vacuum and a dipole correction. It was cut from the crystal's r²SCAN+rVV10 structure (indexed on a cell of 5.273, 5.062 and 5.085 Å at 90.0°, 90.0° and 90.0°), with a face of 7.175 × 14.619 Å at 60.8°. Energies are on a 1×1 k-mesh that is shifted off Γ. Levels are on a 2×1 one with Γ, which can miss a band's edge, and so are HSE06's energies, as differences from r²SCAN+rVV10's. One-shot HSE06 is HSE06's energy and levels on r²SCAN+rVV10's orbitals, without self-consistency. There is no vibrational energy, substrate or electrode. The learned potential PET-MAD, with an electrostatic term of ours, relaxed 738 arrangements of a face on 1 cut of the crystal, with the inside held, and then 62 whole films. It also relaxed 8 starts made from the forms that like films take at another thickness or strain, in a smaller cell or in a like compound. With steps from PET-MAD, r²SCAN+rVV10 relaxed 7 structures, and this is the lowest. The others ended +1.21, +1.66, +1.72, +1.72, +3.38 and +3.38 eV from it. One that only DFT keeps may have little or no barrier against leaving its phase. No larger cell was searched, and no other phase unless this film or a like one fell into it. Its cations were cut only as they can be in the face's smallest cell. Every atom was free, with no symmetry. The other functionals' values are single points on that structure and on its crystal's. By our own marks, a film keeps its phase if at most a twentieth of its middle layers' bonds break, as few are new, and as vectors they lie within 0.35 Å of the crystal's on average. A bond that moves by over 1.2 Å counts as broken.", "known_errors": ["We have no measured energy for this sort of ending.", "The crystals' ionisation energies in HSE06, one-shot or self-consistent, against 9 from photoemission on oxides and GaN: 7% off on average (our mark is 10%), and 3 are too large in size; the changes between them are 71% off (mark 50%), and 24 of 27 go the right way. This missed our marks.", "A search with twice the effort, from another seed, found a lower form, by over 0.02 J/m², in 3 of 34 films with an ending or moved ions that keep their phase. The largest gain was 0.09 J/m², or 8% of their mean surface energy.", "The records give the forms so found, but a film with no such start may have missed as much.", "In PBEsol, Quantum ESPRESSO's energies for each area differ from VASP's by 1.1% on average, in 82 of our bare films.", "On average over the 319 of our bare ZrO2 films that had both, one-shot HSE06 differs from self-consistent HSE06 by 0.2% in the energy for each area, +0.05 eV (+0.6%) in the ionisation energy and +0.12 eV (+2.4%) in the gap."], "doubts": ["Some of these results are doubtful; see the notes after them."], "thickness_at_the_crystal's_density_nm": 0.59, "r²SCAN+rVV10_phase": "Of the 62 bonds that its middle has as cut, it has broken 12, and it has made 5 new. As vectors they lie 0.70 Å from the crystal's. The coordination there is 5.6. So it has left its phase, as it was cut.", "energies": {"about": "The film's energy over that of its crystal, for the area of its two faces, so it's their mean.", "excess_energy_J_per_m2": {"r²SCAN+rVV10": 1.321, "r²SCAN": 1.094, "PBEsol": 1.036, "LDA": 1.275, "one-shot HSE06": 0.976, "HSE06": 0.975, "spread_as_percent_of_the_main_value": 26}, "the_compound's_usual_phase": "monoclinic (P2₁/c)", "the_film's_energy_over_that_phase's_crystal_meV_per_cation": {"r²SCAN+rVV10": 977.9, "r²SCAN": 830.9, "PBEsol": 792.0, "LDA": 950.6, "one-shot HSE06": 759.0, "HSE06": 759.0}, "its_own_crystal's_part_of_that_meV_per_cation": {"r²SCAN+rVV10": 34.8, "r²SCAN": 50.0, "PBEsol": 52.3, "LDA": 40.1, "one-shot HSE06": 62.4, "HSE06": 62.7}, "energy_of_the_change_from_the_bare_film_eV": {"for": "each pair of charges", "r²SCAN+rVV10": -1.501, "r²SCAN": -1.558, "PBEsol": -1.539, "LDA": -1.524, "one-shot HSE06": -1.785, "HSE06": -1.777, "methods_agree_on_the_sign": "yes"}}, "r²SCAN+rVV10_stress": {"about": "The film's stress beyond its crystal's, as the mean of its two faces. It's positive where a face would shrink, and x is along the cell's first axis.", "excess_stress_N_per_m": {"xx": 2.92, "yy": 2.01, "xy": -0.79}}, "r²SCAN+rVV10_polarisation": {"the_crystal's_bound_charge_by_formal_charges": "1.82 e on each face of the cell (32 μC/cm²), positive on the bottom", "opposite_charge_of_the_moved_ions_e": 2}, "levels_eV": {"the_top's_vacuum_over_the_bottom's": {"r²SCAN+rVV10": -0.04, "r²SCAN": -0.04, "PBEsol": -0.03, "LDA": -0.03, "HSE06": -0.04}, "about_the_edges": "Against the vacuum beside each face. The film's own edges are its last filled and first empty levels, wherever in the film they lie.", "the_film's_own_edges": {"r²SCAN+rVV10": {"top": {"ionisation_energy": 7.09, "electron_affinity": 2.79}, "bottom": {"ionisation_energy": 7.13, "electron_affinity": 2.82}, "gap": 4.31}, "one-shot HSE06": {"top": {"ionisation_energy": 7.84, "electron_affinity": 2.34}, "bottom": {"ionisation_energy": 7.87, "electron_affinity": 2.38}, "gap": 5.49}, "HSE06": {"top": {"ionisation_energy": 7.79, "electron_affinity": 2.41}, "bottom": {"ionisation_energy": 7.83, "electron_affinity": 2.45}, "gap": 5.38}}}, "r²SCAN+rVV10_structure": {"about": "Coordinations are Hoppe's effective ones, with their weighted bond lengths. An anion's charge is Bader's, with its hydrogens'. A face's anions are those down to 1.2 Å under its outer layer of cations.", "space_group_within_0.05_A": "P1", "its_cut_leaves_two_like_faces": false, "the_crystal": {"coordination": 6.8, "bond_A": 2.148, "bader_charge_e": 2.68, "anions": ["8 O on 3 cations at 2.12 Å, -1.33 e", "8 O on 4 cations at 2.19 Å, -1.35 e"]}, "layers_of_cations_from_the_top": {"coordination": [5.6, 5.6], "bond_A": [2.112, 2.11], "bader_charge_e": [2.64, 2.64]}, "spacings_between_them_A": [2.983], "their_changes_from_the_crystal's_percent": [0.6], "each_face's_anions_and_any_foreign_ones_inside": {"top": ["4 O on 2 cations at 2.00 Å, -1.27 e", "6 O on 3 cations at 2.14 Å, -1.34 e", "4 O on 4 cations at 2.20 Å, -1.35 e"], "bottom": ["3 O on 2 cations at 2.00 Å, -1.25 e", "8 O on 3 cations at 2.14 Å, -1.33 e", "4 O on 4 cations at 2.23 Å, -1.35 e"]}, "cell_A": [[7.175, 0.0, 0.0], [7.143, 12.756, 0.0], [0.0, 0.0, 19.5]], "fractional_positions": {"O": "0.7761 0.7451 0.6418; 0.2797 0.6432 0.6278; 0.3224 0.9654 0.6227; 0.2531 0.2109 0.6188; 0.7122 0.0362 0.6180; 0.7102 0.2551 0.6156; 0.2308 0.4455 0.6138; 0.1524 0.8481 0.6000; 0.7492 0.4471 0.5916; 0.6670 0.8785 0.5494; 0.6571 0.6534 0.5461; 0.0866 0.1204 0.5450; 0.0783 0.6079 0.5271; 0.1134 0.3521 0.5210; 0.5095 0.1667 0.5100; 0.4714 0.3823 0.5075; 0.9883 0.9934 0.4899; 0.4346 0.5810 0.4816; 0.9982 0.7931 0.4789; 0.4258 0.8207 0.4755; 0.8761 0.2844 0.4711; 0.4298 0.0239 0.4670; 0.8782 0.5147 0.4484; 0.7989 0.7151 0.4045; 0.7552 0.1740 0.3953; 0.7766 0.9530 0.3883; 0.2023 0.1816 0.3874; 0.3551 0.2969 0.3869; 0.2988 0.7196 0.3839; 0.3005 0.4964 0.3816; 0.1811 0.9799 0.3728; 0.7773 0.3854 0.3582", "Zr": "0.5006 0.8063 0.5898; 0.0014 0.0082 0.5894; 0.0073 0.7515 0.5868; 0.4188 0.2890 0.5801; 0.9420 0.2793 0.5742; 0.4420 0.0540 0.5734; 0.4168 0.5146 0.5726; 0.9467 0.5082 0.5527; 0.6737 0.8678 0.4451; 0.5889 0.6592 0.4431; 0.0589 0.1087 0.4350; 0.1504 0.6318 0.4238; 0.1122 0.8798 0.4147; 0.0325 0.3500 0.4133; 0.5217 0.1307 0.4122; 0.5661 0.3528 0.4079"}}, "notes_on_the_results": {"doubts": ["This film has left the phase that it was cut from, so its values are those of what it became, and its energy for each area isn't that phase's surface energy. "]}, "run_times": ["a crystal's r²SCAN+rVV10 relaxation in VASP, with steps from PET-MAD, 10 runs (12 to 24 atoms): 274 to 1,537 s each on 16 vCPUs (AMD EPYC, Intel Xeon).", "a search of the faces with the learned potential PET-MAD, 5 runs (24 to 48 atoms): 145 to 783 s each on 16 vCPUs (AMD EPYC, Intel Xeon).", "a film's r²SCAN+rVV10 relaxation in VASP, with steps from PET-MAD, 13 runs (48 atoms): 545 to 2,212 s each on 16 vCPUs (AMD EPYC, Intel Xeon).", "relaxations with the learned potential PET-MAD, 3 runs (24 to 48 atoms): 39 to 100 s each on 8 vCPUs (AMD EPYC).", "a film's single points in VASP, in r²SCAN+rVV10, r²SCAN, PBEsol and the LDA, with Bader's charges by critic2 (48 atoms): 663 s on 16 vCPUs (AMD EPYC).", "a film's one-shot HSE06 single point in VASP, after one in r²SCAN+rVV10 (48 atoms): 388 s on 32 vCPUs (AMD EPYC).", "a film's HSE06 single point in VASP, after one in r²SCAN+rVV10 (48 atoms): 2,807 s on 32 vCPUs (AMD EPYC).", "a crystal's single points in VASP, in r²SCAN+rVV10, r²SCAN, PBEsol and the LDA, with Bader's charges by critic2, 2 runs (12 to 24 atoms): 209 to 554 s each on 8 vCPUs (AMD EPYC, Intel Xeon).", "a crystal's one-shot HSE06 single point in VASP, after one in r²SCAN+rVV10 (24 atoms): 256 s on 16 vCPUs (Intel Xeon).", "a crystal's HSE06 single point in VASP, after one in r²SCAN+rVV10, 4 runs (12 to 24 atoms): 880 to 3,120 s each on 32 vCPUs (AMD EPYC, Intel Xeon).", "a crystal's single points in VASP, in r²SCAN+rVV10, r²SCAN, PBEsol and the LDA, with Bader's charges by critic2, 2 runs (12 atoms): 179 to 240 s each on 16 vCPUs (AMD EPYC).", "a crystal's one-shot HSE06 single point in VASP, after one in r²SCAN+rVV10, 3 runs (12 atoms): 171 to 297 s each on 8 vCPUs (AMD EPYC).", "a film's r²SCAN+rVV10 relaxation in VASP, with steps from PET-MAD, 2 runs (24 atoms): 394 to 417 s each on 8 vCPUs (AMD EPYC).", "a film's single points in VASP, in r²SCAN+rVV10, r²SCAN, PBEsol and the LDA, with Bader's charges by critic2 (24 atoms): 487 s on 8 vCPUs (AMD EPYC).", "a film's one-shot HSE06 single point in VASP, after one in r²SCAN+rVV10 (24 atoms): 232 s on 16 vCPUs (AMD EPYC).", "a film's HSE06 single point in VASP, after one in r²SCAN+rVV10 (24 atoms): 1,560 s on 16 vCPUs (AMD EPYC).", "a crystal's r²SCAN+rVV10 relaxation in VASP, with steps from PET-MAD, 2 runs (12 atoms): 330 to 446 s each on 8 vCPUs (Intel Xeon)."]}